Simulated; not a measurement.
{"formula": "Fe3Ge", "space_group": "Fm-3m", "property": "orbital make-up of the electronic states", "method": {"name": "r²SCAN, with Löwdin's projections of the states", "program": "our DFT code", "known_error": "In our tests on 61 crystals, our DFT code and VASP agreed within 0.05 eV on a centre and 1 point on a share nine times in ten, but another choice of orbitals often changes a share by 10 to 60% of itself, and typically moves a centre by 0.1 eV, or by 0.3 for an early metal's d and 0.7 for a metal's p."}, "notes": ["Our DFT code projects the states on free atoms' orbitals, made orthogonal by Löwdin's method, and our own script averages over energy, so counts and shares are approximate.", "A shell's centre is the mean energy of the middle 80% of its filled states, over all its element's atoms, and its marks are the means around their 10% and 90% points. Its count includes its share of the bonds, so a formally empty shell has one too.", "Energies are from the Fermi level, and states are counted down to −12 eV, or −17 for Ge 4s and Ge 4p. A shell may have gaps between its marks, so its centre is a mean and needn't be a level. Weight in a distant band can pull a mark far out, and the centre too.", "Densities of states are of both spins, and are converged to about 5%, except beside narrow peaks and in dips. Those at the Fermi level are averaged over about 0.1 eV, so beside a steep edge they take in its tail.", "The rest of the states lies in shells that aren't named, such as most elements' outer s, or in no orbital, as between the atoms. Most metals' empty p shells aren't projected on, so their neighbours' counts and shares take in part of that weight.", "The remaining notes are on the crystal's structure and ground state.", "A real form can lie above another if it is made at high pressure or temperature. DFT can also misrank two forms, as r²SCAN puts rutile above anatase, and hcp Co above bcc.", "r²SCAN puts the magnetic metals Cr, Fe and Co too low in energy beside many of their compounds, so one that has been made can seem unstable, most of all where that element is among its competing phases.", "r²SCAN can give a metal moments that are too large, or that the real one lacks, and can choose the wrong order."], "structure": {"cell": {"a": 5.753}, "sites": [["Fe", "4a", 0, 0, 0], ["Fe", "8c", 0.25, 0.25, 0.25], ["Ge", "4b", 0.5, 0.5, 0.5]], "relaxed_in": "r²SCAN", "starting_structure": "a calculated one from the Materials Project"}, "values": {"filled_shells": {"Fe 3d": {"electrons_per_atom": 6.8, "centre_eV": -2.55, "lower_mark_eV": -4.7, "upper_mark_eV": -0.8}, "Ge 4s": {"electrons_per_atom": 1.4, "centre_eV": -10.19, "lower_mark_eV": -11.5, "upper_mark_eV": -5.5}, "Ge 4p": {"electrons_per_atom": 3.3, "centre_eV": -4.7, "lower_mark_eV": -6.8, "upper_mark_eV": -1.7}}, "states_at_the_fermi_level_per_eV_per_atom": 0.71, "mean_states_per_eV_per_atom_in_ranges_from_the_fermi_level": {"−1.5 to 0 eV": 0.9, "−0.3 to 0 eV": 1.06, "0 to 0.3 eV": 0.67, "0 to 1.5 eV": 0.49}, "shares_at_the_fermi_level_percent": {"Fe 3d": 83, "Ge 4p": 8, "Ge 4s": 1, "the rest": 7}, "states_at_the_fermi_level_per_eV_per_atom_of_its_element": {"Fe 3d": 0.79, "Ge 4s": 0.036, "Ge 4p": 0.23}}, "ground_state": {"method": "r²SCAN", "program": "our DFT code", "energy_above_hull_meV_per_atom": 65, "magnetic_order": "ferromagnetic"}, "notes_on_the_results": {"notes": ["Within 1.5 eV of the Fermi level the density of states, per eV and atom and averaged over about 0.1 eV, is highest (2.13) at the lower end of that range. Within 1.5 eV of the Fermi level it is lowest (0.17) at +1.15 eV.", "The remaining notes are on the crystal's structure and ground state.", "The crystal lies 65 meV per atom above another structure of this formula, one from the Materials Project in space group Pm-3m."]}, "run_times": {"this_property": ["Our DFT code, r²SCAN single point with density of states (4 atoms, 11×11×11 k-mesh, 20×20×20 k-mesh for the density of states, spin-polarised): 14 s on 4 vCPUs (AMD EPYC)."]}}